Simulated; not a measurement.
{"formula": "AgGe4Te5", "space_group": "I4/mmm", "property": "plasma frequency and Fermi velocity", "method": {"name": "r²SCAN+rVV10", "program": "The DFT code and BoltzTraP2 26.3.1", "known_error": "In our tests on 28 metals, its plasma frequencies missed the measured ones by 13% in the median and were mostly too high, most of all in the magnets Fe and FeSn, at 1.7 and 2.6 times the measured."}, "notes": ["BoltzTraP2 interpolated the bands from 572 irreducible k-points. The sums over the Fermi surface are at 300 K, without spin–orbit coupling. The plasma frequency is Drude's, unscreened. All electrons are taken to have one mean free path λ, which isn't calculated. Correlations that make electrons heavier are left out."], "values": {"plasma_frequency_eV": 3.83, "rms_fermi_velocity_1e5_m_per_s": 6.84, "resistivity_times_mean_free_path_1e-16_ohm_m2": 23.9, "lowest_plasma_frequency_eV": 3.74, "highest_plasma_frequency_eV": 4.02, "resistivity_times_mean_free_path_along_best_axis_1e-16_ohm_m2": 21.9, "resistivity_times_mean_free_path_along_worst_axis_1e-16_ohm_m2": 25.1}, "structure": {"cell": {"a": 4.152, "c": 29.661}, "sites": [["Ag", "2a", 0, 0, 0], ["Ge", "4e", 0, 0, 0.1983], ["Ge", "4e", 0, 0, 0.4004], ["Te", "2b", 0, 0, 0.5], ["Te", "4e", 0, 0, 0.1009], ["Te", "4e", 0, 0, 0.3002]], "relaxed_in": "r²SCAN+rVV10", "starting_structure": "a calculated one from the Alexandria database"}, "ground_state": {"method": "r²SCAN+rVV10", "program": "dft", "energy_above_hull_meV_per_atom": 40, "magnetic_order": "none"}, "notes_on_the_results": {"notes": ["The plasma frequency is 3.74 eV in the ab plane and 4.02 along c, with a root mean square of 3.83. On their own k-mesh, these sums have 0.31 states per eV and atom at the Fermi level.", "The resistivity times λ is 25.1 × 10⁻¹⁶ Ω m² in the ab plane and 21.9 along c, with a harmonic mean of 23.9."]}, "run_times": {"this_property": ["r²SCAN+rVV10 single point with band energies, 7 runs (10 atoms, 200 k-points): from 11 s (bands at 40 k-points) to 39 s (bands at 320 k-points) on 16 vCPUs (Intel Xeon), summing to 3.1 min.", "BoltzTraP2, band interpolation and Boltzmann transport, 4 runs (10 atoms, 5 bands): from 5 s (40 irreducible k-points) to 8 s (218 irreducible k-points) on 4 vCPUs (AMD EPYC), summing to 25 s.", "Together these used 51 vCPU-minutes."]}}